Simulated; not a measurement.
{"formula": "CuFeAtO6", "space_group": "P4_2nm", "property": "plasma frequency and Fermi velocity", "method": {"name": "r²SCAN+U (U = 3 eV on Cu and 2.5 eV on Fe)", "program": "The DFT code and BoltzTraP2 26.3.1", "known_error": "In our tests on 28 metals, its plasma frequencies missed the measured ones by 13% in the median and were mostly too high, most of all in the magnets Fe and FeSn, at 1.7 and 2.6 times the measured."}, "notes": ["BoltzTraP2 interpolated the bands from 452 irreducible k-points. The sums over the Fermi surface are at 300 K, without spin–orbit coupling. The plasma frequency is Drude's, unscreened. All electrons are taken to have one mean free path λ, which isn't calculated. Correlations that make electrons heavier are left out.", "These figures depend on the U, and this method can leave a real Mott insulator metallic.", "These are the figures of the magnetic order that is given, and can change much with that order.", "The remaining notes are on the crystal's structure and ground state.", "Nearly all the compounds of At from which the hull is built are copies of like elements' compounds, so a missing competing phase is likelier than usual.", "Spin–orbit coupling, left out unless a result names it, is strong in At. In our r²SCAN tests it raised four astatides' formation energies by 0.2 eV per At atom, lowered KAtF₄'s by as much, and narrowed the astatides' gaps by up to 0.9 eV.", "r²SCAN+U can choose the wrong magnetic order, or give one to a crystal that really has none."], "caution": "The crystal's structure or ground state is in some doubt; see the notes after the results.", "structure": {"cell": {"a": 4.689, "c": 9.342}, "sites": [["Cu", "2a", 0, 0, 0], ["Fe", "2a", 0, 0, 0.3328], ["At", "2a", 0, 0, 0.6671], ["O", "4c", 0.1989, 0.1989, 0.4972], ["O", "4c", 0.1987, 0.1987, 0.8402], ["O", "4c", 0.1877, 0.1877, 0.168]], "relaxed_in": "r²SCAN+U (U = 3 eV on Cu and 2.5 eV on Fe)", "starting_structure": "a guess, made by putting other elements into another crystal's structure, with its cell estimated from like compounds, by learned potentials and a fit to DFT's volumes"}, "values": {"plasma_frequency_eV": 1.51, "rms_fermi_velocity_1e5_m_per_s": 2.35, "resistivity_times_mean_free_path_1e-16_ohm_m2": 52.8, "lowest_plasma_frequency_eV": 0.82, "highest_plasma_frequency_eV": 1.76, "resistivity_times_mean_free_path_along_best_axis_1e-16_ohm_m2": 39.7, "resistivity_times_mean_free_path_along_worst_axis_1e-16_ohm_m2": 156}, "ground_state": {"method": "r²SCAN+U", "program": "dft", "energy_above_hull_meV_per_atom": 114, "magnetic_order": "antiferromagnetic"}, "notes_on_the_results": {"notes": ["The plasma frequency is 1.76 eV in the ab plane and 0.82 along c, with a root mean square of 1.51. On their own k-mesh, these sums have 0.18 states per eV and atom at the Fermi level.", "The resistivity times λ is 39.7 × 10⁻¹⁶ Ω m² in the ab plane and 156 along c, with a harmonic mean of 52.8.", "The remaining notes are on the crystal's structure and ground state.", "Against the structure on which the magnetic orders were first compared, the lowest one's relaxation strains the crystal by up to 1.4% and shifts atoms by up to 0.09 Å.", "The crystal comes out as a metal with its U, which suits insulators: a U favours moments, and an order of charges or orbitals that would open a gap can be missed."]}, "run_times": {"this_property": ["r²SCAN+U single point with band energies, 5 runs (18 atoms, 432 k-points, spin-polarised): from 2.1 min (bands at 82 k-points) to 5.4 min (bands at 320 k-points) on 16 vCPUs (Intel Xeon), summing to 18 min.", "BoltzTraP2, band interpolation and Boltzmann transport, 3 runs (18 atoms, 8 bands): from 3 s (82 irreducible k-points) to 3 s (452 irreducible k-points) on 4 vCPUs (Intel Xeon), summing to 9 s.", "Together these used 4.7 vCPU-hours."]}}